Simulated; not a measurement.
{"subject": "A step of wet etching: the Si–N bond of Si(OH)₃–NH₂, attacked in water by NH₂O⁻, with 3 further water molecules", "context": "The cluster is a free molecule that stands for one site of silicon nitride, with no lattice to hold it. The etchant is met in alkalis with hydroxylamine. Clusters and etchants are crossed systematically, so this needn't be a workable etch, and one step's rate isn't a film's etch rate.", "cluster_smiles": "O[Si:1](O)(O)[NH2:2]", "etchant_smiles": "[O-:3]N", "numbered_atoms": "1 is the centre, 2 leaves it, and 3 or an atom like it attacks. Protons on N, O, S and halogens are free to move, so the names are of the starting forms.", "total_charge": -1, "method": {"search": "A learned potential (OrbMol-v2), with a correction for the solvent that we fitted to DFT, searched at random for the complexes, intermediates and saddles, with protons passing directly or by way of the other molecules. It kept only paths on which the named etchant breaks the named bond, though a water may bind the centre too, and which leave the cluster's other bonds whole. So an attack by another of the molecules, on another bond or on a capping group may be faster. Most of that search ran on a quicker network that we taught to copy the potential, which then refined the lowest. All structures are closed shells, so no path by way of radicals, or of the solid's own electrons and holes, was searched.", "structures_and_vibrations": "B3LYP-D4 in PySCF, in a C-PCM continuum of water with SMD's radii (but at least 2 Å for metals), then converged the lowest candidates, followed each saddle downhill to both its ends by relaxations in short steps, and gave the vibrations, by differences of its forces. Its basis is def2-SVP on H to F, and def2-TZVP on heavier atoms without the main groups' f functions, with diffuse functions on N, chalcogens and halogens. Every structure, vibration and energy here is from DFT or beyond. ", "energies": "Final energies are single points by PySCF, in the def2-TZVPD basis with density fitting, in SMD's continuum of water at 25 °C, with SMD18's radii for Br and I and at least 2 Å for each metal. Elements past Kr have def2's scalar-relativistic core potentials, and there is no other relativity, no spin–orbit coupling and no counterpoise correction. The second continuum is C-PCM, with 1.2 times the van der Waals radii (1.32 Å for H, and at least 2.4 Å for metals) and no surface tensions. The values in a vacuum are on the same structures. There most ions with two or more negative charges don't bind their last electrons, which only the basis holds in. CCSD(T) is a composite estimate of its basis limit in a vacuum, with ωB97M-V's solvation energy added: Hartree–Fock in quadruple zeta, MP2's correlation extrapolated from triple and quadruple zeta (both by PySCF), and Psi4's DLPNO-CCSD(T) less its local MP2 in triple zeta, with its normal cut-offs, but for a tight one on pairs and looser ones on triples. The bases are jun-cc-pV(n+d)Z for H, B to F and Al to Cl, cc-pwCVnZ for the d block, and aug-cc-pwCVnZ less its highest diffuse shell for the heavier p block, with core potentials from Cu on. The d block's outer cores and the heavier p block's d shells are correlated, and other cores are frozen. On 14 small reactions of ours, the local approximation was 0.014 eV (0.6% of their mean size) from canonical CCSD(T) on average, and at most 0.04 eV (3%), and bound every complex a little too weakly.", "charges_and_bond_orders": "Charges, Wiberg's bond orders (both in intrinsic atomic orbitals) and frontier levels are ωB97M-V's in SMD. Atoms are numbered by their lines in that point's own structure, and angles are in degrees.", "free_energies": "A free energy adds to each method's energy the zero-point and thermal terms of a rigid rotor and harmonic oscillator, with Grimme's free-rotor entropy for soft modes, at 1 mol/L. Each state is the lowest arrangement that was found for it, with no symmetry number or entropy of conformers, so values are for one bond. Changes of conformer and of hydrogen bonds, the moves of protons away from an intermediate's centre or within the reactants' and products' complexes, and a metal's uptake of water are all taken to be fast.", "barriers_and_rates": "The barrier is the largest rise in free energy along the path, from the separate reactants, their complex, or any intermediate that is reached before that rise's top. B3LYP-D4, with estimated thermal terms, judges which minima off the path are so reached. But where such a minimum seemed deep enough to raise the barrier, and its way in lay within about 30 kJ/mol of that top, ωB97M-V at 25 °C settles it for all methods. Every method's barrier is along the path that is lowest by ωB97M-V, which needn't be its own lowest. Rates are Eyring's, with no tunnelling or recrossing. The continuum is that of pure water at 25 °C at every temperature, which is a rough stand-in for a hot or concentrated bath, and its own entropy is counted in the energy. Bringing molecules together costs a gas's entropy here, so a barrier from the separate reactants probably grows too fast with temperature, by roughly 15 kJ/mol in 100 K, and these rates give no reliable activation energy."}, "known_errors": "These calculations missed their check against measurements, in every method. On 31 measured rates of molecules in water, ωB97M-V's barriers are 13 kJ/mol (17%) off on average, which is over a hundredfold in rate. It orders 49 of 53 clearly different pairs of molecules' rates rightly, but its differences are about as far off as the measured ones are large. Against 19 etch rates of Si, Ge and their compounds, each taken as one site's barrier, it's 27 kJ/mol (30%) off, and orders only 16 of 21 clear pairs rightly, so it doesn't predict selectivities. Its 22 activation energies are 30 kJ/mol (51%) too low on average. No molecule tested an oxidation, fluoride's attack on Si, or any bond of Si or Ge but Si–O, and nothing tested HfO₂, ZrO₂, a low-k film or any III–V compound but AlN. For Si–N bonds, ωB97M-V's barriers are 38 kJ/mol (40%) too low on average against six etch rates of silicon nitride, and they wrongly make it faster than silica in dilute HF. In our own tests, three new searches in place of the one, with an earlier and less thorough way of following them up, moved 102 barriers by 4 kJ/mol (6%) on average, 13 of them by over 10, and by at most 26. Converging and vibrating the structures again in a triple-zeta basis on every atom moved 21 smaller cases' barriers by 1.2 kJ/mol (1.4%) on average, and by at most 4. The forces leave out the grid's response. Adding it, on a finer grid, moved 34 structures' free energies by 0.3 kJ/mol on average (0.4% of a typical barrier), and by at most 3.", "separate_reactants": {"about": "The zero of every level is the cluster alone at 1 mol/L, and the etchant together with its waters at 1 mol/L, each in the continuum. The etchant's waters are arranged as in a further search, for forms with fewer hydrogen bonds, whose softer vibrations lower the free energy. ", "cluster": {"centre": "Si2", "centre's_charge": 1.91, "centre's_neighbours": [{"atoms": "Si2–N1", "group": "NH₂, which leaves", "length_ang": 1.694, "bond_order": 0.83, "charge": -1.07, "hydrogen_bonds_accepted": 0}, {"atoms": "Si2–O3", "group": "OH", "length_ang": 1.649, "bond_order": 0.73, "charge": -0.92, "hydrogen_bonds_accepted": 0, "angle_from_the_leaving_atom": 118}, {"atoms": "Si2–O4", "group": "OH", "length_ang": 1.646, "bond_order": 0.74, "charge": -0.92, "hydrogen_bonds_accepted": 0, "angle_from_the_leaving_atom": 104}, {"atoms": "Si2–O5", "group": "OH", "length_ang": 1.644, "bond_order": 0.73, "charge": -0.92, "hydrogen_bonds_accepted": 0, "angle_from_the_leaving_atom": 111}], "highest_filled_eV": -10.012, "lowest_empty_eV": 0.642}, "etchant_with_its_waters": {"molecules": "H₂NO⁻ + 3 H₂O", "highest_filled_eV": -8.154, "imaginary_modes_counted_as_real_per_cm": ["20i"]}}, "mechanism": "associative: the centre takes a new group, and the bond breaks afterwards", "lowest_path_found": [{"point": "the reactants' complex", "molecules": "SiH₄NO₃⁻ + H₃NO + 3 H₂O", "free_energy_at_25_C_kJ_per_mol": {"ωB97M-V": -13.3, "PBE0-D3(BJ)": -16.8, "r²SCAN-D4": -17.9, "LC-ωPBE-D3(BJ)": -10.3, "CCSD(T)": -12.2, "ωB97M-V in C-PCM": -14.0}, "energy_without_thermal_terms_by_ωB97M-V_kJ_per_mol": -92.6, "centre": "Si2", "centre's_charge": 1.84, "centre's_neighbours": [{"atoms": "Si2–N5", "group": "NH₂, which leaves", "length_ang": 1.737, "bond_order": 0.73, "charge": -1.04, "hydrogen_bonds_accepted": 1}, {"atoms": "Si2–O1", "group": "OH", "length_ang": 1.666, "bond_order": 0.71, "charge": -0.93, "hydrogen_bonds_accepted": 0, "angle_from_the_leaving_atom": 107}, {"atoms": "Si2–O3", "group": "O", "length_ang": 1.6, "bond_order": 0.9, "charge": -1.05, "hydrogen_bonds_accepted": 3, "angle_from_the_leaving_atom": 111}, {"atoms": "Si2–O4", "group": "OH", "length_ang": 1.655, "bond_order": 0.73, "charge": -0.96, "hydrogen_bonds_accepted": 0, "angle_from_the_leaving_atom": 107}]}, {"point": "saddle 1", "what": "Between the two ends of its descents, Si2–O6 forms.", "unstable_mode_per_cm": "128i", "that_mode_mostly_changes": ["Si2–O6"], "free_energy_at_25_C_kJ_per_mol": {"ωB97M-V": 24.2, "PBE0-D3(BJ)": 25.1, "r²SCAN-D4": 20.1, "LC-ωPBE-D3(BJ)": 29.0, "CCSD(T)": 27.6, "ωB97M-V in C-PCM": 28.1}, "energy_without_thermal_terms_by_ωB97M-V_kJ_per_mol": -56.4, "centre": "Si2", "centre's_charge": 1.85, "centre's_neighbours": [{"atoms": "Si2–N5", "group": "NH₂, which leaves", "length_ang": 1.73, "bond_order": 0.75, "charge": -1.03, "hydrogen_bonds_accepted": 1}, {"atoms": "Si2–O1", "group": "OH", "length_ang": 1.669, "bond_order": 0.7, "charge": -0.93, "hydrogen_bonds_accepted": 0, "angle_from_the_leaving_atom": 117}, {"atoms": "Si2–O3", "group": "OH", "length_ang": 1.685, "bond_order": 0.67, "charge": -0.94, "hydrogen_bonds_accepted": 0, "angle_from_the_leaving_atom": 98}, {"atoms": "Si2–O4", "group": "OH", "length_ang": 1.651, "bond_order": 0.75, "charge": -0.96, "hydrogen_bonds_accepted": 0, "angle_from_the_leaving_atom": 121}, {"atoms": "Si2–O6", "group": "O(N)", "length_ang": 2.381, "bond_order": 0.2, "charge": -0.64, "hydrogen_bonds_accepted": 2, "angle_from_the_leaving_atom": 80}]}, {"point": "intermediate 1", "what": "an adduct", "molecules": "SiH₇N₂O₄⁻ + 3 H₂O", "free_energy_at_25_C_kJ_per_mol": {"ωB97M-V": 14.4, "PBE0-D3(BJ)": 17.8, "r²SCAN-D4": 14.1, "LC-ωPBE-D3(BJ)": 19.9, "CCSD(T)": 14.1, "ωB97M-V in C-PCM": 15.9}, "energy_without_thermal_terms_by_ωB97M-V_kJ_per_mol": -76.5, "centre": "Si2", "centre's_charge": 1.82, "centre's_neighbours": [{"atoms": "Si2–N5", "group": "NH₂, which leaves", "length_ang": 1.761, "bond_order": 0.7, "charge": -1.01, "hydrogen_bonds_accepted": 1}, {"atoms": "Si2–O1", "group": "OH", "length_ang": 1.689, "bond_order": 0.7, "charge": -0.95, "hydrogen_bonds_accepted": 0, "angle_from_the_leaving_atom": 119}, {"atoms": "Si2–O3", "group": "OH", "length_ang": 1.707, "bond_order": 0.64, "charge": -0.89, "hydrogen_bonds_accepted": 1, "angle_from_the_leaving_atom": 118}, {"atoms": "Si2–O4", "group": "OH", "length_ang": 1.745, "bond_order": 0.58, "charge": -0.97, "hydrogen_bonds_accepted": 0, "angle_from_the_leaving_atom": 95}, {"atoms": "Si2–O6", "group": "O(N)", "length_ang": 1.857, "bond_order": 0.47, "charge": -0.66, "hydrogen_bonds_accepted": 1, "angle_from_the_leaving_atom": 90}]}, {"point": "saddle 2", "what": "Between the two ends of its descents, H20 moves from O9 to N5.", "unstable_mode_per_cm": "942i", "that_mode_mostly_changes": ["N5–H20", "O9–H20"], "free_energy_at_25_C_kJ_per_mol": {"ωB97M-V": 31.4, "PBE0-D3(BJ)": 26.6, "r²SCAN-D4": 21.3, "LC-ωPBE-D3(BJ)": 32.5, "CCSD(T)": 31.9, "ωB97M-V in C-PCM": 26.9}, "energy_without_thermal_terms_by_ωB97M-V_kJ_per_mol": -50.9, "centre": "Si2", "centre's_charge": 1.83, "centre's_neighbours": [{"atoms": "Si2–N5", "group": "NH₂, which leaves", "length_ang": 1.857, "bond_order": 0.55, "charge": -0.9, "hydrogen_bonds_accepted": 1}, {"atoms": "Si2–O1", "group": "OH", "length_ang": 1.687, "bond_order": 0.68, "charge": -0.92, "hydrogen_bonds_accepted": 1, "angle_from_the_leaving_atom": 90}, {"atoms": "Si2–O3", "group": "OH", "length_ang": 1.694, "bond_order": 0.68, "charge": -0.94, "hydrogen_bonds_accepted": 0, "angle_from_the_leaving_atom": 92}, {"atoms": "Si2–O4", "group": "OH", "length_ang": 1.698, "bond_order": 0.66, "charge": -0.89, "hydrogen_bonds_accepted": 1, "angle_from_the_leaving_atom": 89}, {"atoms": "Si2–O6", "group": "O(N)", "length_ang": 1.83, "bond_order": 0.52, "charge": -0.7, "hydrogen_bonds_accepted": 0, "angle_from_the_leaving_atom": 175}], "other_changing_bonds": [{"atoms": "N5–H20", "length_ang": 1.339, "bond_order": 0.41}, {"atoms": "O9–H20", "length_ang": 1.187, "bond_order": 0.46}]}, {"point": "intermediate 2", "what": "an adduct", "molecules": "SiH₈N₂O₄ + OH⁻ + 2 H₂O", "free_energy_at_25_C_kJ_per_mol": {"ωB97M-V": 9.7, "PBE0-D3(BJ)": 10.5, "r²SCAN-D4": 2.8, "LC-ωPBE-D3(BJ)": 13.0, "CCSD(T)": 13.6, "ωB97M-V in C-PCM": 11.4}, "energy_without_thermal_terms_by_ωB97M-V_kJ_per_mol": -76.9, "centre": "Si2", "centre's_charge": 1.85, "centre's_neighbours": [{"atoms": "Si2–N5", "group": "NH₃, which leaves", "length_ang": 1.996, "bond_order": 0.4, "charge": -0.77, "hydrogen_bonds_accepted": 0}, {"atoms": "Si2–O1", "group": "OH", "length_ang": 1.683, "bond_order": 0.69, "charge": -0.93, "hydrogen_bonds_accepted": 0, "angle_from_the_leaving_atom": 84}, {"atoms": "Si2–O3", "group": "OH", "length_ang": 1.684, "bond_order": 0.69, "charge": -0.93, "hydrogen_bonds_accepted": 0, "angle_from_the_leaving_atom": 84}, {"atoms": "Si2–O4", "group": "OH", "length_ang": 1.65, "bond_order": 0.74, "charge": -0.99, "hydrogen_bonds_accepted": 0, "angle_from_the_leaving_atom": 91}, {"atoms": "Si2–O6", "group": "O(N)", "length_ang": 1.771, "bond_order": 0.55, "charge": -0.69, "hydrogen_bonds_accepted": 0, "angle_from_the_leaving_atom": 171}]}, {"point": "saddle 3", "what": "Between the two ends of its descents, H13 moves from O4 to O10.", "unstable_mode_per_cm": "718i", "that_mode_mostly_changes": ["O4–H13", "O10–H13"], "free_energy_at_25_C_kJ_per_mol": {"ωB97M-V": 10.9, "PBE0-D3(BJ)": 11.0, "r²SCAN-D4": 1.9, "LC-ωPBE-D3(BJ)": 14.1, "CCSD(T)": 15.7, "ωB97M-V in C-PCM": 15.7}, "energy_without_thermal_terms_by_ωB97M-V_kJ_per_mol": -68.2, "centre": "Si2", "centre's_charge": 1.83, "centre's_neighbours": [{"atoms": "Si2–N5", "group": "NH₃, which leaves", "length_ang": 2.025, "bond_order": 0.37, "charge": -0.77, "hydrogen_bonds_accepted": 0}, {"atoms": "Si2–O1", "group": "OH", "length_ang": 1.693, "bond_order": 0.67, "charge": -0.94, "hydrogen_bonds_accepted": 0, "angle_from_the_leaving_atom": 84}, {"atoms": "Si2–O3", "group": "OH", "length_ang": 1.695, "bond_order": 0.67, "charge": -0.94, "hydrogen_bonds_accepted": 0, "angle_from_the_leaving_atom": 84}, {"atoms": "Si2–O4", "group": "O", "length_ang": 1.62, "bond_order": 0.85, "charge": -1.1, "hydrogen_bonds_accepted": 1, "angle_from_the_leaving_atom": 91}, {"atoms": "Si2–O6", "group": "O(N)", "length_ang": 1.788, "bond_order": 0.53, "charge": -0.69, "hydrogen_bonds_accepted": 0, "angle_from_the_leaving_atom": 169}], "other_changing_bonds": [{"atoms": "O4–H13", "length_ang": 1.245, "bond_order": 0.39}, {"atoms": "O10–H13", "length_ang": 1.18, "bond_order": 0.46}]}, {"point": "intermediate 3", "what": "an adduct", "molecules": "SiH₇N₂O₄⁻ + 3 H₂O", "free_energy_at_25_C_kJ_per_mol": {"ωB97M-V": -6.9, "PBE0-D3(BJ)": -3.9, "r²SCAN-D4": -10.7, "LC-ωPBE-D3(BJ)": -4.7, "CCSD(T)": -5.8, "ωB97M-V in C-PCM": -1.6}, "energy_without_thermal_terms_by_ωB97M-V_kJ_per_mol": -82.3, "centre": "Si2", "centre's_charge": 1.82, "centre's_neighbours": [{"atoms": "Si2–N5", "group": "NH₃, which leaves", "length_ang": 2.034, "bond_order": 0.37, "charge": -0.76, "hydrogen_bonds_accepted": 0}, {"atoms": "Si2–O1", "group": "OH", "length_ang": 1.688, "bond_order": 0.69, "charge": -0.96, "hydrogen_bonds_accepted": 0, "angle_from_the_leaving_atom": 85}, {"atoms": "Si2–O3", "group": "O", "length_ang": 1.62, "bond_order": 0.84, "charge": -1.04, "hydrogen_bonds_accepted": 3, "angle_from_the_leaving_atom": 91}, {"atoms": "Si2–O4", "group": "OH", "length_ang": 1.693, "bond_order": 0.67, "charge": -0.94, "hydrogen_bonds_accepted": 0, "angle_from_the_leaving_atom": 83}, {"atoms": "Si2–O6", "group": "O(N)", "length_ang": 1.792, "bond_order": 0.54, "charge": -0.7, "hydrogen_bonds_accepted": 0, "angle_from_the_leaving_atom": 169}], "imaginary_modes_counted_as_real_per_cm": ["76i", "14i"]}, {"point": "saddle 4", "what": "Between the two ends of its descents, Si2–N5 breaks.", "unstable_mode_per_cm": "173i", "that_mode_mostly_changes": ["Si2–N5"], "free_energy_at_25_C_kJ_per_mol": {"ωB97M-V": -4.2, "PBE0-D3(BJ)": 2.2, "r²SCAN-D4": -4.6, "LC-ωPBE-D3(BJ)": 2.4, "CCSD(T)": -2.6, "ωB97M-V in C-PCM": -1.2}, "energy_without_thermal_terms_by_ωB97M-V_kJ_per_mol": -73.1, "centre": "Si2", "centre's_charge": 1.84, "centre's_neighbours": [{"atoms": "Si2–N5", "group": "NH₃, which leaves", "length_ang": 2.383, "bond_order": 0.22, "charge": -0.8, "hydrogen_bonds_accepted": 0}, {"atoms": "Si2–O1", "group": "OH", "length_ang": 1.674, "bond_order": 0.7, "charge": -0.95, "hydrogen_bonds_accepted": 0, "angle_from_the_leaving_atom": 79}, {"atoms": "Si2–O3", "group": "OH", "length_ang": 1.676, "bond_order": 0.69, "charge": -0.93, "hydrogen_bonds_accepted": 0, "angle_from_the_leaving_atom": 84}, {"atoms": "Si2–O4", "group": "O", "length_ang": 1.599, "bond_order": 0.89, "charge": -1.04, "hydrogen_bonds_accepted": 3, "angle_from_the_leaving_atom": 84}, {"atoms": "Si2–O6", "group": "O(N)", "length_ang": 1.738, "bond_order": 0.58, "charge": -0.69, "hydrogen_bonds_accepted": 0, "angle_from_the_leaving_atom": 176}]}, {"point": "the products' complex", "molecules": "SiH₄NO₄⁻ + NH₃ + 3 H₂O", "free_energy_at_25_C_kJ_per_mol": {"ωB97M-V": -41.4, "PBE0-D3(BJ)": -43.6, "r²SCAN-D4": -49.2, "LC-ωPBE-D3(BJ)": -34.9, "CCSD(T)": -40.2, "ωB97M-V in C-PCM": -46.1}, "energy_without_thermal_terms_by_ωB97M-V_kJ_per_mol": -118.6, "centre": "Si2", "centre's_charge": 1.86, "centre's_neighbours": [{"atoms": "Si2–N5", "group": "NH₃, which leaves", "length_ang": 3.66, "bond_order": 0, "charge": -0.83, "hydrogen_bonds_accepted": 1}, {"atoms": "Si2–O1", "group": "OH", "length_ang": 1.635, "bond_order": 0.76, "charge": -0.97, "hydrogen_bonds_accepted": 0}, {"atoms": "Si2–O3", "group": "OH", "length_ang": 1.659, "bond_order": 0.71, "charge": -0.94, "hydrogen_bonds_accepted": 0}, {"atoms": "Si2–O4", "group": "O", "length_ang": 1.587, "bond_order": 0.96, "charge": -1.09, "hydrogen_bonds_accepted": 2}, {"atoms": "Si2–O6", "group": "O(N)", "length_ang": 1.699, "bond_order": 0.61, "charge": -0.68, "hydrogen_bonds_accepted": 0}]}], "barrier": {"at_25_C_kJ_per_mol": {"ωB97M-V": 44.7, "PBE0-D3(BJ)": 43.4, "r²SCAN-D4": 39.2, "LC-ωPBE-D3(BJ)": 42.8, "CCSD(T)": 44.1, "ωB97M-V in C-PCM": 42.1}, "range_over_the_methods_kJ_per_mol": 5.5, "that_range_as_percent_of_ωB97M-V's_barrier": 12, "by_ωB97M-V_it_runs": "from the reactants' complex to saddle 2", "its_parts_by_ωB97M-V_kJ_per_mol": {"energy_in_a_vacuum": 45.2, "the_continuum": -3.5, "zero_point_energy": -4.7, "thermal_enthalpy": -5.6, "minus_T_times_entropy": 13.3}, "the_same_rise_by_the_structures'_B3LYP-D4_kJ_per_mol": 56.9}, "rates": [{"celsius": 25, "barrier_by_ωB97M-V_kJ_per_mol": 44.7, "log10_of_the_rate_per_second_with_1_mol_per_L_of_etchant": {"ωB97M-V": 5.0, "PBE0-D3(BJ)": 5.2, "r²SCAN-D4": 5.9, "LC-ωPBE-D3(BJ)": 5.3, "CCSD(T)": 5.1, "ωB97M-V in C-PCM": 5.4}, "log10_of_the_dilute_rate_constant_from_the_separate_reactants_by_ωB97M-V_L_per_mol_s": 7.3}, {"celsius": 80, "barrier_by_ωB97M-V_kJ_per_mol": 46.6, "log10_of_the_rate_per_second_with_1_mol_per_L_of_etchant": {"ωB97M-V": 6.0, "PBE0-D3(BJ)": 6.2, "r²SCAN-D4": 6.8, "LC-ωPBE-D3(BJ)": 6.1, "CCSD(T)": 6.1, "ωB97M-V in C-PCM": 6.5}}], "another_path": {"mechanism": "associative: the centre takes a new group, and the bond breaks afterwards", "points": ["the reactants' complex", {"point": "saddle 5", "what": "Between the two ends of its descents, Si2–O6 forms.", "unstable_mode_per_cm": "93i", "that_mode_mostly_changes": ["Si2–O6"], "free_energy_at_25_C_kJ_per_mol": {"ωB97M-V": 49.0, "PBE0-D3(BJ)": 44.1, "r²SCAN-D4": 35.8, "LC-ωPBE-D3(BJ)": 50.9, "CCSD(T)": 53.5, "ωB97M-V in C-PCM": 55.2}, "energy_without_thermal_terms_by_ωB97M-V_kJ_per_mol": -33.6, "centre": "Si2", "centre's_charge": 1.82, "centre's_neighbours": [{"atoms": "Si2–N5", "group": "NH₃, which leaves", "length_ang": 1.914, "bond_order": 0.45, "charge": -0.77, "hydrogen_bonds_accepted": 0}, {"atoms": "Si2–O1", "group": "OH", "length_ang": 1.642, "bond_order": 0.76, "charge": -0.97, "hydrogen_bonds_accepted": 0, "angle_from_the_leaving_atom": 94}, {"atoms": "Si2–O3", "group": "OH", "length_ang": 1.654, "bond_order": 0.73, "charge": -0.94, "hydrogen_bonds_accepted": 0, "angle_from_the_leaving_atom": 92}, {"atoms": "Si2–O4", "group": "O", "length_ang": 1.582, "bond_order": 0.99, "charge": -1.1, "hydrogen_bonds_accepted": 2, "angle_from_the_leaving_atom": 100}, {"atoms": "Si2–O6", "group": "O(N)", "length_ang": 2.503, "bond_order": 0.18, "charge": -0.65, "hydrogen_bonds_accepted": 2, "angle_from_the_leaving_atom": 169}]}, "intermediate 3", "saddle 4", "the products' complex"], "barrier_at_25_C_kJ_per_mol": {"ωB97M-V": 62.3, "PBE0-D3(BJ)": 60.9, "r²SCAN-D4": 53.7, "LC-ωPBE-D3(BJ)": 61.2, "CCSD(T)": 65.8, "ωB97M-V in C-PCM": 69.2}}, "net_reaction": {"about": "That bond's reaction with the neutral reagent, between separate molecules in the continuum with no explicit water, each at 1 mol/L but for water, which is pure. Against eight measured equilibria, ωB97M-V's net reactions are 28 kJ/mol (109%) too favourable for the four in which HF replaces a borate's OH, and 6 (47%) off on average for the rest.", "smiles": "NO + N[Si](O)(O)O >> N + NO[Si](O)(O)O", "free_energy_at_25_C_kJ_per_mol": {"ωB97M-V": -30.4, "PBE0-D3(BJ)": -26.7, "r²SCAN-D4": -33.4, "LC-ωPBE-D3(BJ)": -25.4, "CCSD(T)": -32.0, "ωB97M-V in C-PCM": -33.1}, "energy_without_thermal_terms_by_ωB97M-V_kJ_per_mol": -32.9}, "other_saddles_or_held_points": {"about": "These are the structures' own B3LYP-D4 energies, with no thermal terms, above the reactants' complex. None is on the paths above.", "list": [{"between": ["intermediate 3", "an adduct"], "is_a_saddle": true, "energy_kJ_per_mol": 59.9, "changing_bonds_ang": ["O–H 1.36", "N–H 1.18"]}, {"between": ["the reactants' complex", "an adduct"], "is_a_saddle": true, "energy_kJ_per_mol": 61.9, "changing_bonds_ang": ["Si–O 2.31"]}]}, "starts_in_the_search": 9300, "series": ["Si–NH₂, with NH₂ or OH on the centre, in which what changes is the number of OH groups on the centre", "Si(OH)₃ bound to N, in which what changes is the group that leaves", "M(OH)₃–NH₂, in which what changes is the element M", "Si(OH)₃–NH₂ with each etchant"], "structures_ang": {"the separate cluster": ["N -0.417 1.092 0.897", "Si 0.075 -0.104 -0.197", "O 1.586 -0.743 -0.027", "O -1.065 -1.280 -0.042", "O 0.206 0.508 -1.717", "H -0.840 0.843 1.788", "H 0.068 1.985 0.951", "H 1.810 -1.150 0.822", "H -0.874 -2.156 -0.409", "H -0.549 1.004 -2.066"], "the reactants' complex": ["O -2.063 0.948 1.882", "Si -0.822 0.165 1.093", "O -0.519 0.762 -0.359", "O 0.501 0.264 2.083", "N -1.252 -1.515 0.990", "O 1.930 0.045 -0.975", "N 2.602 0.141 0.285", "O -1.236 -0.771 -2.447", "O 0.652 -2.577 -0.875", "O -0.603 3.389 -0.671", "H -1.988 1.911 1.952", "H 0.991 0.370 -0.787", "H 1.353 0.234 1.559", "H -1.262 -2.031 1.871", "H -2.115 -1.729 0.488", "H 3.271 0.913 0.200", "H 3.164 -0.712 0.361", "H -1.022 -0.158 -1.689", "H -0.719 -1.564 -2.224", "H 0.006 -2.275 -0.184", "H 1.218 -1.792 -1.010", "H -1.496 3.592 -0.986", "H -0.593 2.391 -0.558"], "saddle 1": ["O 1.509 -0.332 1.563", "Si 1.771 -0.164 -0.077", "O 3.374 0.356 -0.044", "O 1.891 -1.599 -0.885", "N 1.090 1.234 -0.833", "O -0.525 -0.793 -0.097", "N -0.620 -2.179 -0.419", "O -2.016 0.491 -1.842", "O -0.564 2.545 1.117", "O -2.024 0.189 1.779", "H 0.605 -0.636 1.736", "H 3.984 -0.209 0.449", "H 1.018 -2.099 -0.850", "H 1.762 1.876 -1.252", "H 0.306 1.094 -1.467", "H -0.934 -2.679 0.420", "H -1.372 -2.292 -1.107", "H -2.308 1.295 -1.389", "H -1.450 0.011 -1.161", "H 0.054 2.133 0.462", "H -1.125 1.793 1.407", "H -1.492 -0.265 1.042", "H -2.933 0.230 1.449"], "intermediate 1": ["O 0.560 -2.327 1.419", "Si -0.120 -1.074 0.512", "O -0.348 -1.168 -1.177", "O -1.739 -1.701 0.689", "N -0.472 0.453 1.316", "O 1.575 -0.454 0.076", "N 2.579 -0.621 1.078", "O -1.227 2.298 -0.660", "O -2.304 0.295 -2.360", "O 1.565 1.947 -1.198", "H 1.498 -2.091 1.593", "H 0.453 -0.925 -1.663", "H -1.954 -1.920 1.605", "H -1.242 0.454 1.983", "H 0.312 0.975 1.705", "H 2.664 0.273 1.574", "H 3.459 -0.739 0.569", "H -1.009 1.654 0.073", "H -1.681 1.731 -1.320", "H -1.641 -0.304 -1.929", "H -3.164 -0.015 -2.042", "H 0.619 2.188 -1.109", "H 1.617 1.072 -0.732"], "saddle 2": ["O 1.171 -0.806 0.598", "Si 0.395 0.691 0.631", "O 1.373 2.057 0.851", "O -1.275 0.958 0.491", "N 0.539 0.813 -1.216", "O 0.103 0.532 2.430", "N 0.983 -0.335 3.148", "O -2.919 0.402 -1.688", "O -0.703 -0.854 -2.653", "O 0.200 -2.839 -1.030", "H 1.341 -1.064 1.539", "H 0.400 -0.813 3.841", "H -1.728 0.899 1.345", "H 1.521 0.762 -1.498", "H 0.213 1.726 -1.544", "H 1.467 2.295 1.784", "H 1.623 0.260 3.684", "H -2.427 0.663 -0.878", "H -2.222 -0.089 -2.190", "H -0.106 -0.079 -1.980", "H -0.368 -0.750 -3.556", "H 0.578 -2.199 -0.384", "H -0.160 -2.230 -1.724"], "intermediate 2": ["O -0.468 -0.437 2.875", "Si -0.361 -0.311 1.199", "O -1.514 0.516 0.292", "O 1.053 -0.742 0.466", "N 0.358 1.511 1.581", "O -1.157 -1.888 1.074", "N -1.245 -2.423 -0.251", "O 1.215 2.874 -0.934", "O -0.472 -0.989 -2.623", "O 1.606 0.458 -1.734", "H -0.829 -1.288 3.162", "H -2.164 -0.068 -0.124", "H 1.328 -0.246 -0.390", "H 0.614 2.026 0.722", "H -0.312 2.093 2.091", "H -2.174 -2.853 -0.306", "H -0.585 -3.207 -0.283", "H -0.767 -1.437 -1.792", "H 0.468 3.213 -1.449", "H 1.397 1.936 -1.308", "H 0.326 -0.455 -2.344", "H 2.485 0.259 -2.085", "H 1.200 1.458 2.160"], "saddle 3": ["O -0.496 -0.441 2.867", "Si -0.326 -0.306 1.188", "O -1.498 0.540 0.304", "O 1.074 -0.685 0.468", "N 0.354 1.549 1.632", "O -1.161 -1.881 1.042", "N -1.209 -2.430 -0.278", "O 1.247 2.891 -0.966", "O -0.598 -0.980 -2.642", "O 1.606 0.354 -1.657", "H -0.857 -1.301 3.127", "H -2.148 -0.048 -0.104", "H 1.379 -0.151 -0.614", "H 0.619 2.068 0.782", "H -0.329 2.120 2.136", "H -2.098 -2.938 -0.324", "H -0.485 -3.157 -0.311", "H -0.856 -1.444 -1.802", "H 0.469 3.193 -1.458", "H 1.411 1.956 -1.291", "H 0.221 -0.489 -2.390", "H 2.493 0.083 -1.931", "H 1.188 1.495 2.220"], "intermediate 3": ["O 1.749 -1.189 0.747", "Si 0.669 0.105 0.661", "O -0.463 0.075 -0.497", "O 0.942 1.544 1.510", "N 2.014 0.892 -0.646", "O -0.301 -0.488 2.047", "N -0.437 -1.912 2.114", "O 0.131 -1.119 -2.758", "O -1.014 2.304 -1.765", "O -2.815 -0.939 -0.047", "H 1.301 -1.888 1.273", "H 2.940 1.045 -0.239", "H 0.501 1.545 2.372", "H 1.692 1.792 -1.011", "H 2.136 0.273 -1.451", "H -0.586 -2.123 3.104", "H -1.320 -2.144 1.644", "H -0.089 -0.653 -1.890", "H 0.016 -0.439 -3.438", "H -0.802 1.462 -1.250", "H -1.242 2.957 -1.088", "H -3.130 -0.568 0.789", "H -1.892 -0.534 -0.179"], "saddle 4": ["O 1.065 -1.008 -1.536", "Si 0.755 -0.114 -0.156", "O 1.951 0.994 0.233", "O -0.735 0.134 0.369", "N 0.169 1.465 -1.841", "O 1.263 -1.314 0.994", "N 2.369 -2.126 0.566", "O -2.760 -0.380 -1.244", "O -1.533 2.593 0.870", "O -1.663 -1.058 2.519", "H 1.645 -1.751 -1.261", "H 1.967 1.797 -0.303", "H -1.217 1.655 0.688", "H 0.879 1.679 -2.545", "H -0.617 1.038 -2.334", "H 3.209 -1.727 1.000", "H 2.225 -3.028 1.027", "H -0.171 2.355 -1.470", "H -1.976 -0.209 -0.639", "H -1.787 2.591 1.804", "H -2.819 -1.344 -1.303", "H -1.265 -0.627 1.698", "H -0.954 -1.618 2.865"], "the products' complex": ["O -0.690 1.565 1.680", "Si 0.191 0.361 1.012", "O 1.491 0.190 2.029", "O 0.593 0.529 -0.514", "N -2.525 2.592 -0.007", "O -0.803 -0.999 1.230", "N -0.228 -2.240 0.777", "O 2.810 -0.519 -1.405", "O 2.603 -2.149 0.855", "O -1.259 0.855 -2.351", "H -1.394 1.985 1.078", "H 2.075 -0.560 1.782", "H -1.720 0.007 -2.429", "H -2.468 3.598 -0.178", "H -2.319 2.120 -0.895", "H -0.616 -2.944 1.410", "H -0.653 -2.427 -0.137", "H 1.624 -2.309 0.797", "H 1.939 -0.100 -1.097", "H 2.597 -0.966 -2.237", "H 2.808 -1.680 0.013", "H -0.558 0.705 -1.640", "H -3.499 2.386 0.227"], "saddle 5": ["O -0.052 -0.514 -1.971", "Si -0.151 0.484 -0.670", "O 1.281 1.083 -0.098", "O -1.432 0.522 0.257", "N -0.461 2.041 -1.739", "O 0.600 -1.646 0.410", "N 0.805 -2.568 -0.659", "O 2.745 -0.746 1.405", "O -2.329 2.842 1.091", "O -1.737 -1.741 1.640", "H 0.270 -1.445 -1.705", "H 1.832 0.511 0.481", "H -1.968 1.950 0.787", "H 0.297 2.229 -2.403", "H -1.322 1.952 -2.289", "H 1.793 -2.843 -0.661", "H 0.278 -3.422 -0.445", "H -0.571 2.882 -1.162", "H 1.896 -1.224 1.069", "H -1.748 3.109 1.817", "H 2.637 -0.669 2.365", "H -1.835 -0.851 1.204", "H -0.829 -1.935 1.276"]}, "run_times": ["search by a learned potential (OrbMol-v2) plus a model of solvation, 3 runs (11 to 23 atoms): 87 to 1,377 s each on 16 vCPUs (AMD EPYC, Intel Xeon).", "convergence of saddles, with the descents to their ends, by B3LYP-D4 in C-PCM water, in PySCF, 7 runs (23 atoms): 348 to 1,044 s each on 8 vCPUs (AMD EPYC, Intel Xeon).", "relaxation of the lowest candidates by B3LYP-D4 in C-PCM water, in PySCF, 7 runs (23 atoms): 36 to 596 s each on 8 vCPUs (AMD EPYC, Intel Xeon).", "vibrations by B3LYP-D4 in C-PCM water, in PySCF, 10 runs (23 atoms): 336 to 607 s each on 16 vCPUs (AMD EPYC, Intel Xeon).", "def2-TZVPD single points in PySCF, in four functionals in SMD water, and in ωB97M-V also in C-PCM and a vacuum, 17 runs (4 to 23 atoms): 14 to 884 s each on 4 vCPUs (AMD EPYC, Intel Xeon).", "search by a learned potential (OrbMol-v2) plus a model of solvation, 3 runs (4 to 10 atoms): 14 to 237 s each on 4 vCPUs (AMD EPYC).", "relaxation of the lowest candidates by B3LYP-D4 in C-PCM water, in PySCF, 5 runs (4 to 13 atoms): 19 to 147 s each on 4 vCPUs (AMD EPYC, Intel Xeon).", "vibrations by B3LYP-D4 in C-PCM water, in PySCF, 5 runs (4 to 13 atoms): 12 to 181 s each on 4 vCPUs (AMD EPYC)."]}